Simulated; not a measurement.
{"formula": "BaHf2O5", "space_group": "C2/m", "property": "band gap under pressure", "method": {"name": "r²SCAN, from cells of slightly less and more volume with the shape and atoms relaxed, at 0 K", "program": "dft", "known_error": "In our tests of r²SCAN on nine mostly stiff crystals without moments, the gap's dE/d ln V was on average 1.0 eV from the measured one and its dE/dP 7 meV per GPa, though a soft crystal's error per GPa can be many times that."}, "notes": ["The slopes leave out spin–orbit coupling, which can change them.", "The remaining notes are on the crystal's structure and ground state.", "The gap in r²SCAN is typically 20 to 30% too narrow, by our tests."], "caution": "Some of these results are doubtful; see the notes after them.", "structure": {"cell": {"a": 18.239, "b": 4.098, "c": 9.808, "beta": 102.3}, "sites": [["Ba", "2a", 0, 0, 0], ["Ba", "4i", 0.1484, 0, 0.4995], ["Hf", "4i", 0.2919, 0, 0.1292], ["Hf", "4i", 0.3421, 0, 0.8177], ["Hf", "4i", 0.462, 0, 0.2918], ["O", "2d", 0, 0.5, 0.5], ["O", "4i", 0.0379, 0, 0.7226], ["O", "4i", 0.1765, 0, 0.1612], ["O", "4i", 0.2371, 0, 0.8993], ["O", "4i", 0.297, 0, 0.6213], ["O", "4i", 0.3501, 0, 0.3193], ["O", "4i", 0.3872, 0, 0.0605], ["O", "4i", 0.4489, 0, 0.8077]], "relaxed_in": "r²SCAN", "starting_structure": "a guess, made by putting other elements into another crystal's structure, and relaxing or resizing it with learned potentials"}, "values": {"gap_slope_with_pressure_meV_per_GPa": null, "gap_slope_with_log_volume_eV": null, "least_direct_gap_slope_with_log_volume_eV": null, "hydrostatic_bulk_modulus_GPa": 126}, "ground_state": {"method": "r²SCAN", "program": "dft", "energy_above_hull_meV_per_atom": 93, "band_gap_eV": 4.1, "band_gap_with_spin_orbit_eV": 4.09, "magnetic_order": "none"}, "notes_on_the_results": {"notes": ["With 2% less and more volume (steps of 0.02 in ln V), and the shape and atoms relaxed, the pressure changes by +2.64 and −2.40 GPa, which is a bulk modulus of 126 GPa. Each 1% of volume changes a by 0.33%, b by 0.15% and c by 0.48%, and the angles too.", "The r²SCAN gap changes by −42 meV when squeezed and by +54 meV when stretched. Those make no single slope. The squeezed side alone gives a dE/d ln V of 2.11 eV and the stretched side 2.69, and neither counts as a result.", "The least direct gap changes by −56 meV when squeezed and by +64 meV when stretched. Those make no single slope. The squeezed side alone gives a dE/d ln V of 2.78 eV and the stretched side 3.21, and neither counts as a result."]}, "run_times": {"this_property": ["r²SCAN relaxation in a fixed cell, 9 runs (24 atoms, 120 k-points): from 23 s (3 steps) to 58 s (6 steps) on 16 vCPUs (AMD EPYC), summing to 6.4 min.", "r²SCAN single point with band energies, 3 runs (24 atoms, 24 k-points, bands at 38 k-points): 12 s each on 16 vCPUs (AMD EPYC), summing to 36 s.", "Together these used 1.9 vCPU-hours."]}}